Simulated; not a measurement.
{"formula": "BiScCl6", "space_group": "C2", "property": "band gap", "method": {"name": "HSE06, without phonons or spin–orbit coupling, but for the values that name the coupling", "program": "dft", "known_error": "In our tests on 56 compounds of Tl, Pb or Bi, HSE06 without spin–orbit coupling missed the measured gap by 0.5 eV on average, and was usually too wide."}, "notes": ["HSE06's band edges were sought on its k-mesh, at points where the ground state's bands lie at or near their edges, and where its own levels pointed to a narrower gap. So a place that symmetry doesn't fix is usually taken from those bands, and is only rough.", "The change that spin–orbit coupling makes to the gap is from HSE06 made self-consistent with it.", "In our tests on 16 gaps under 4 eV, HSE06 with the coupling was 0.2 eV narrower than measured on average, and it can be 1 eV narrower in an ionic crystal.", "Coordinates of k are in the reciprocal axes of the conventional cell."], "structure": {"cell": {"a": 6.673, "b": 11.583, "c": 6.275, "beta": 110.69}, "sites": [["Bi", "2a", 0, 0, 0], ["Sc", "2a", 0, 0.3319, 0], ["Cl", "4c", 0.2272, 0.3344, 0.759], ["Cl", "4c", 0.227, 0.1787, 0.2508], ["Cl", "4c", 0.2382, 0.4834, 0.2468]], "relaxed_in": "r²SCAN+rVV10", "starting_structure": "a calculated one from the Open Quantum Materials Database"}, "values": {"band_gap_eV": 4.9, "gap_type": "indirect", "valence_top_at": "near k = (0.2, 0.36, 0.19)", "conduction_bottom_at": "near k = (0.45, 0.05, −0.42)", "least_direct_gap_eV": 4.94, "least_direct_gap_at": "near k = (0.2, 0.36, 0.23)", "band_gap_with_spin_orbit_eV": 3.79, "least_direct_gap_with_spin_orbit_eV": 3.87}, "ground_state": {"method": "r²SCAN+rVV10", "program": "dft", "energy_above_hull_meV_per_atom": 15, "band_gap_eV": 3.98, "band_gap_with_spin_orbit_eV": 3.22, "magnetic_order": "none"}, "run_times": {"this_property": ["HSE06 single point with band energies, 2 runs (8 atoms, 3×3×3 k-mesh): 10 s (bands at 5 k-points) and 13 s (bands at 10 k-points) on 16 vCPUs (AMD EPYC).", "HSE06+SOC single point with band energies (8 atoms, 3×3×3 k-mesh, bands at 5 k-points): 66 s on 16 vCPUs (AMD EPYC).", "Together these used 24 vCPU-minutes."]}}